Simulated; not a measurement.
{"material": "amorphous Sc₀.₆Ti₀.₄O₁.₇ on GaN", "family": "amorphous insulators on GaN and silicon carbide", "design": {"channel": "GaN", "host": "Sc", "guest": "Ti", "share": 0.4, "nitrogen": 0}, "what": "one periodic stack of amorphous Sc₀.₆Ti₀.₄O₁.₇ and GaN(0001), with two interfaces", "formula": "Ga120Sc24Ti16H18N120O77", "method": "Quenched from the melt with the learned potential PET-MAD, and partly relaxed in r²SCAN with the channel's inner planes held. The barriers use this stack's line-up, HSE06 edges for the channel, and dielectric-dependent PBE0 edges for the vibrating glass. The channel is two mirrored halves, whose backs are capped with hydrogen and face each other across a gap.", "check_against_measurements": {"summary": "Barriers for holes were compared with 18 photoemission values from three groups, mostly of simple oxides on GaN. A change of insulator within one group's values was 0.63 eV off, against 1.03 eV for predicting no change, but among the metal oxides alone it was hardly better than predicting no change. Barriers for electrons failed the same check (1.6 eV off, no better than no change), and oxynitrides, the interface's own dipole and the other properties are unchecked.", "properties": {"barrier for holes": {"bar": "missed, with an error in a change of 0.63 eV, where 0.5 was allowed and predicting no change gives 1.03", "least_change_taken_as_resolved": "0.65 eV"}}, "failed": {"barrier for electrons": "an error in a change of 1.63 eV, against a bar of 0.50 and 1.60 for predicting no change"}}, "known_limit": "Against 12 measured cases on GaN and SiC, ten of this method's conduction edges were within about 0.8 eV, as often high as low. MgO's was about 3 eV too low, and that of an oxide of Al and Ti 1.5 eV too high. So a change in the barrier for electrons between insulators was no better than predicting none.", "caveats": ["By our own rule, a cell is partly crystallised if its cations' strongest Bragg peak is over half a perfect crystal's. Glassy ones have 0.15 to 0.4 of it, and some lie between.", "The hybrid's gaps of these glasses can miss those of real films by about 2 eV either way. Silica's is 9.9 eV against a measured 8.9 (Afanas'ev and Stesmans, 2000), and MgO's barriers on GaN are 2.3 eV for holes and 0.1 for electrons, against a measured 1.2 and 2.8 (Supardan and colleagues, 2019)."], "quench_ps": 13.8, "partly_crystallised": false, "strongest_bragg_peak_of_the_cations": 0.337, "barriers_ev": {"electrons": 0.768, "holes": 1.308}, "r2scan_gap_at_one_k_point_ev": 2.177, "largest_force_left_ev_angstrom": 0.081, "structure_from_learned_potential": {"lattice_angstrom": [[9.567, 5.524, 0.0], [-9.567, 5.524, 0.0], [0.0, 0.0, 46.392]], "sites_fractional": [["Ga", 0.002, 0.505, 0.6058], ["Ga", 0.17, 0.8357, 0.6047], ["Ga", 0.9975, 0.9986, 0.6036], ["Ga", 0.1643, 0.331, 0.6065], ["Ga", 0.3328, 0.6664, 0.606], ["Ga", 0.3295, 0.1635, 0.6035], ["Ga", 0.4941, 0.4936, 0.6063], ["Ga", 0.6652, 0.8295, 0.6045], ["Ga", 0.5002, 0.0026, 0.6034], ["Ga", 0.67, 0.3324, 0.6043], ["Ga", 0.8311, 0.6652, 0.6047], ["Ga", 0.8294, 0.1617, 0.6017], ["N", 0.1688, 0.6685, 0.591], ["N", 0.3332, 0.0003, 0.5897], ["N", 0.1636, 0.1658, 0.5906], ["N", 0.3296, 0.4975, 0.5917], ["N", 0.4997, 0.834, 0.5917], ["N", 0.501, 0.331, 0.592], ["N", 0.662, 0.6595, 0.591], ["N", 0.8298, 0.9951, 0.5895], ["N", 0.6661, 0.1671, 0.5895], ["N", 0.8338, 0.5007, 0.591], ["N", 0.0003, 0.8318, 0.5916], ["N", 0.9988, 0.3346, 0.5923], ["Ga", 0.1673, 0.667, 0.5491], ["Ga", 0.3332, 0.9999, 0.5483], ["Ga", 0.1662, 0.1669, 0.5487], ["Ga", 0.3328, 0.4997, 0.5495], ["Ga", 0.4998, 0.8331, 0.5492], ["Ga", 0.5005, 0.3337, 0.5493], ["Ga", 0.6658, 0.6652, 0.5491], ["Ga", 0.8326, 0.9987, 0.5481], ["Ga", 0.6662, 0.1668, 0.548], ["Ga", 0.8338, 0.5003, 0.5489], ["Ga", 0.0003, 0.833, 0.549], ["Ga", 0.0009, 0.3345, 0.5494], ["N", 0.0, 0.5, 0.535], ["N", 0.1667, 0.8333, 0.535], ["N", 0.0, 0.0, 0.535], ["N", 0.1667, 0.3333, 0.535], ["N", 0.3333, 0.6667, 0.535], ["N", 0.3333, 0.1667, 0.535], ["N", 0.5, 0.5, 0.535], ["N", 0.6667, 0.8333, 0.535], ["N", 0.5, 0.0, 0.535], ["N", 0.6667, 0.3333, 0.535], ["N", 0.8333, 0.6667, 0.535], ["N", 0.8333, 0.1667, 0.535], ["Ga", 0.0, 0.5, 0.4928], ["Ga", 0.1667, 0.8333, 0.4928], ["Ga", 0.0, 0.0, 0.4928], ["Ga", 0.1667, 0.3333, 0.4928], ["Ga", 0.3333, 0.6667, 0.4928], ["Ga", 0.3333, 0.1667, 0.4928], ["Ga", 0.5, 0.5, 0.4928], ["Ga", 0.6667, 0.8333, 0.4928], ["Ga", 0.5, 0.0, 0.4928], ["Ga", 0.6667, 0.3333, 0.4928], ["Ga", 0.8333, 0.6667, 0.4928], ["Ga", 0.8333, 0.1667, 0.4928], ["N", 0.1667, 0.6667, 0.479], ["N", 0.3333, 1.0, 0.479], ["N", 0.1667, 0.1667, 0.479], ["N", 0.3333, 0.5, 0.479], ["N", 0.5, 0.8333, 0.479], ["N", 0.5, 0.3333, 0.479], ["N", 0.6667, 0.6667, 0.479], ["N", 0.8333, 1.0, 0.479], ["N", 0.6667, 0.1667, 0.479], ["N", 0.8333, 0.5, 0.479], ["N", 0.0, 0.8333, 0.479], ["N", 1.0, 0.3333, 0.479], ["Ga", 0.1667, 0.6667, 0.4368], ["Ga", 0.3333, 1.0, 0.4368], ["Ga", 0.1667, 0.1667, 0.4368], ["Ga", 0.3333, 0.5, 0.4368], ["Ga", 0.5, 0.8333, 0.4368], ["Ga", 0.5, 0.3333, 0.4368], ["Ga", 0.6667, 0.6667, 0.4368], ["Ga", 0.8333, 1.0, 0.4368], ["Ga", 0.6667, 0.1667, 0.4368], ["Ga", 0.8333, 0.5, 0.4368], ["Ga", 0.0, 0.8333, 0.4368], ["Ga", 1.0, 0.3333, 0.4368], ["N", 0.0, 0.5, 0.423], ["N", 0.1667, 0.8333, 0.423], ["N", 0.0, 0.0, 0.423], ["N", 0.1667, 0.3333, 0.423], ["N", 0.3333, 0.6667, 0.423], ["N", 0.3333, 0.1667, 0.423], ["N", 0.5, 0.5, 0.423], ["N", 0.6667, 0.8333, 0.423], ["N", 0.5, 0.0, 0.423], ["N", 0.6667, 0.3333, 0.423], ["N", 0.8333, 0.6667, 0.423], ["N", 0.8333, 0.1667, 0.423], ["Ga", 0.0, 0.5, 0.3809], ["Ga", 0.1667, 0.8333, 0.3809], ["Ga", 0.0, 0.0, 0.3809], ["Ga", 0.1667, 0.3333, 0.3809], ["Ga", 0.3333, 0.6667, 0.3809], ["Ga", 0.3333, 0.1667, 0.3809], ["Ga", 0.5, 0.5, 0.3809], ["Ga", 0.6667, 0.8333, 0.3809], ["Ga", 0.5, 0.0, 0.3809], ["Ga", 0.6667, 0.3333, 0.3809], ["Ga", 0.8333, 0.6667, 0.3809], ["Ga", 0.8333, 0.1667, 0.3809], ["N", 0.1667, 0.6667, 0.3671], ["N", 0.3333, 1.0, 0.3671], ["N", 0.1667, 0.1667, 0.3671], ["N", 0.3333, 0.5, 0.3671], ["N", 0.5, 0.8333, 0.3671], ["N", 0.5, 0.3333, 0.3671], ["N", 0.6667, 0.6667, 0.3671], ["N", 0.8333, 1.0, 0.3671], ["N", 0.6667, 0.1667, 0.3671], ["N", 0.8333, 0.5, 0.3671], ["N", 0.0, 0.8333, 0.3671], ["N", 1.0, 0.3333, 0.3671], ["H", 0.3333, 1.0, 0.3451], ["H", 0.1667, 0.1667, 0.3451], ["H", 0.3333, 0.5, 0.3451], ["H", 0.5, 0.8333, 0.3451], ["H", 0.6667, 0.6667, 0.3451], ["H", 0.6667, 0.1667, 0.3451], ["H", 0.8333, 0.5, 0.3451], ["H", 0.0, 0.8333, 0.3451], ["H", 1.0, 0.3333, 0.3451], ["Ga", 0.0, 0.4993, 0.9998], ["Ga", 0.164, 0.8313, 0.0011], ["Ga", 0.9999, 0.0026, 0.0004], ["Ga", 0.1664, 0.332, 0.9995], ["Ga", 0.3324, 0.6646, 0.9985], ["Ga", 0.3337, 0.1667, 0.0009], ["Ga", 0.4976, 0.4973, 0.9999], ["Ga", 0.666, 0.8325, 0.999], ["Ga", 0.5031, 0.9974, 0.9993], ["Ga", 0.6677, 0.3315, 0.0003], ["Ga", 0.8328, 0.667, 0.0009], ["Ga", 0.8319, 0.163, 0.9993], ["N", 0.1666, 0.6651, 0.0136], ["N", 0.3344, 0.9985, 0.0133], ["N", 0.1687, 0.1682, 0.0144], ["N", 0.3323, 0.4983, 0.0136], ["N", 0.4975, 0.8298, 0.0136], ["N", 0.5013, 0.3328, 0.0139], ["N", 0.6647, 0.665, 0.0135], ["N", 0.8302, 0.9978, 0.0141], ["N", 0.6668, 0.165, 0.0137], ["N", 0.8347, 0.5, 0.0142], ["N", 0.9988, 0.8347, 0.0139], ["N", 0.9991, 0.3317, 0.013], ["Ga", 0.1672, 0.6662, 0.0557], ["Ga", 0.3341, 1.0, 0.0556], ["Ga", 0.167, 0.1672, 0.0561], ["Ga", 0.3332, 0.4999, 0.0556], ["Ga", 0.4997, 0.8328, 0.0554], ["Ga", 0.5004, 0.3336, 0.0559], ["Ga", 0.6662, 0.6668, 0.0556], ["Ga", 0.8325, 0.9996, 0.0558], ["Ga", 0.6668, 0.1663, 0.0557], ["Ga", 0.8338, 0.5, 0.056], ["Ga", 0.9999, 0.8339, 0.056], ["Ga", 0.9999, 0.3329, 0.0554], ["N", 0.0, 0.5, 0.0698], ["N", 0.1667, 0.8333, 0.0698], ["N", 0.0, 0.0, 0.0698], ["N", 0.1667, 0.3333, 0.0698], ["N", 0.3333, 0.6667, 0.0698], ["N", 0.3333, 0.1667, 0.0698], ["N", 0.5, 0.5, 0.0698], ["N", 0.6667, 0.8333, 0.0698], ["N", 0.5, 0.0, 0.0698], ["N", 0.6667, 0.3333, 0.0698], ["N", 0.8333, 0.6667, 0.0698], ["N", 0.8333, 0.1667, 0.0698], ["Ga", 0.0, 0.5, 0.112], ["Ga", 0.1667, 0.8333, 0.112], ["Ga", 0.0, 0.0, 0.112], ["Ga", 0.1667, 0.3333, 0.112], ["Ga", 0.3333, 0.6667, 0.112], ["Ga", 0.3333, 0.1667, 0.112], ["Ga", 0.5, 0.5, 0.112], ["Ga", 0.6667, 0.8333, 0.112], ["Ga", 0.5, 0.0, 0.112], ["Ga", 0.6667, 0.3333, 0.112], ["Ga", 0.8333, 0.6667, 0.112], ["Ga", 0.8333, 0.1667, 0.112], ["N", 0.1667, 0.6667, 0.1258], ["N", 0.3333, 1.0, 0.1258], ["N", 0.1667, 0.1667, 0.1258], ["N", 0.3333, 0.5, 0.1258], ["N", 0.5, 0.8333, 0.1258], ["N", 0.5, 0.3333, 0.1258], ["N", 0.6667, 0.6667, 0.1258], ["N", 0.8333, 1.0, 0.1258], ["N", 0.6667, 0.1667, 0.1258], ["N", 0.8333, 0.5, 0.1258], ["N", 0.0, 0.8333, 0.1258], ["N", 1.0, 0.3333, 0.1258], ["Ga", 0.1667, 0.6667, 0.1679], ["Ga", 0.3333, 1.0, 0.1679], ["Ga", 0.1667, 0.1667, 0.1679], ["Ga", 0.3333, 0.5, 0.1679], ["Ga", 0.5, 0.8333, 0.1679], ["Ga", 0.5, 0.3333, 0.1679], ["Ga", 0.6667, 0.6667, 0.1679], ["Ga", 0.8333, 1.0, 0.1679], ["Ga", 0.6667, 0.1667, 0.1679], ["Ga", 0.8333, 0.5, 0.1679], ["Ga", 0.0, 0.8333, 0.1679], ["Ga", 1.0, 0.3333, 0.1679], ["N", 0.0, 0.5, 0.1817], ["N", 0.1667, 0.8333, 0.1817], ["N", 0.0, 0.0, 0.1817], ["N", 0.1667, 0.3333, 0.1817], ["N", 0.3333, 0.6667, 0.1817], ["N", 0.3333, 0.1667, 0.1817], ["N", 0.5, 0.5, 0.1817], ["N", 0.6667, 0.8333, 0.1817], ["N", 0.5, 0.0, 0.1817], ["N", 0.6667, 0.3333, 0.1817], ["N", 0.8333, 0.6667, 0.1817], ["N", 0.8333, 0.1667, 0.1817], ["Ga", 0.0, 0.5, 0.2239], ["Ga", 0.1667, 0.8333, 0.2239], ["Ga", 0.0, 0.0, 0.2239], ["Ga", 0.1667, 0.3333, 0.2239], ["Ga", 0.3333, 0.6667, 0.2239], ["Ga", 0.3333, 0.1667, 0.2239], ["Ga", 0.5, 0.5, 0.2239], ["Ga", 0.6667, 0.8333, 0.2239], ["Ga", 0.5, 0.0, 0.2239], ["Ga", 0.6667, 0.3333, 0.2239], ["Ga", 0.8333, 0.6667, 0.2239], ["Ga", 0.8333, 0.1667, 0.2239], ["N", 0.1667, 0.6667, 0.2377], ["N", 0.3333, 1.0, 0.2377], ["N", 0.1667, 0.1667, 0.2377], ["N", 0.3333, 0.5, 0.2377], ["N", 0.5, 0.8333, 0.2377], ["N", 0.5, 0.3333, 0.2377], ["N", 0.6667, 0.6667, 0.2377], ["N", 0.8333, 1.0, 0.2377], ["N", 0.6667, 0.1667, 0.2377], ["N", 0.8333, 0.5, 0.2377], ["N", 0.0, 0.8333, 0.2377], ["N", 1.0, 0.3333, 0.2377], ["H", 0.3333, 1.0, 0.2597], ["H", 0.1667, 0.1667, 0.2597], ["H", 0.3333, 0.5, 0.2597], ["H", 0.5, 0.8333, 0.2597], ["H", 0.6667, 0.6667, 0.2597], ["H", 0.6667, 0.1667, 0.2597], ["H", 0.8333, 0.5, 0.2597], ["H", 0.0, 0.8333, 0.2597], ["H", 1.0, 0.3333, 0.2597], ["O", 0.0841, 0.7481, 0.778], ["Ti", 0.7158, 0.1944, 0.6653], ["Ti", 0.6219, 0.4384, 0.83], ["Ti", 0.5291, 0.2342, 0.7149], ["Sc", 0.8446, 0.5197, 0.6694], ["O", 0.3356, 0.6664, 0.646], ["O", 0.118, 0.8944, 0.7345], ["O", 0.8298, 0.5083, 0.9142], ["O", 0.1317, 0.0649, 0.8473], ["O", 0.4537, 0.4653, 0.6458], ["O", 0.1457, 0.2937, 0.6461], ["Sc", 0.493, 0.6446, 0.6671], ["O", 0.6845, 0.3473, 0.9608], ["O", 0.9794, 0.884, 0.799], ["Ti", 0.4468, 0.916, 0.7239], ["Sc", 0.8293, 0.3286, 0.9344], ["Sc", 0.0074, 0.6942, 0.8184], ["O", 0.4657, 0.0784, 0.7431], ["O", 0.3766, 0.1753, 0.693], ["Ti", 0.1657, 0.8082, 0.8858], ["O", 0.9982, 0.5918, 0.6996], ["O", 0.6466, 0.8301, 0.9598], ["O", 0.7171, 0.3372, 0.6443], ["O", 0.17, 0.8202, 0.8459], ["O", 0.8706, 0.9761, 0.8533], ["Sc", 0.3047, 0.2967, 0.6706], ["O", 0.4654, 0.2644, 0.8191], ["O", 0.3238, 0.6406, 0.959], ["O", 0.1336, 0.1642, 0.9118], ["O", 0.9275, 0.4701, 0.7505], ["O", 0.9969, 0.3295, 0.9177], ["Ti", 0.8413, 0.3941, 0.785], ["O", 0.9897, 0.7951, 0.8943], ["Sc", 0.3315, 0.9924, 0.9447], ["O", 0.6605, 0.3898, 0.8659], ["O", 0.9689, 0.8532, 0.6922], ["O", 0.2852, 0.9672, 0.9029], ["O", 0.5155, 0.3355, 0.7466], ["O", 0.5094, 0.0501, 0.6426], ["O", 0.3485, 0.7579, 0.7432], ["Sc", 0.6682, 0.4987, 0.9411], ["O", 0.8574, 0.0233, 0.9125], ["Ti", 0.3565, 0.0211, 0.6638], ["Sc", 0.1677, 0.5002, 0.9317], ["Sc", 0.3069, 0.0662, 0.8362], ["O", 0.8587, 0.9273, 0.7401], ["O", 0.8046, 0.6502, 0.7489], ["O", 0.8269, 0.1659, 0.9589], ["Ti", 0.7739, 0.0809, 0.766], ["O", 0.6947, 0.4215, 0.7924], ["O", 0.8324, 0.6582, 0.9609], ["Ti", 0.3404, 0.5912, 0.7266], ["Ti", 0.9867, 0.1573, 0.9366], ["O", 0.1077, 0.159, 0.6975], ["O", 0.9568, 0.9841, 0.6427], ["Sc", 0.9965, 0.0009, 0.8865], ["O", 0.5015, 0.7863, 0.7001], ["O", 0.9613, 0.4931, 0.8116], ["O", 0.7885, 0.9689, 0.7924], ["O", 0.6612, 0.1762, 0.91], ["Sc", 0.618, 0.5382, 0.7262], ["Ti", 0.557, 0.2234, 0.8878], ["Sc", 0.6553, 0.982, 0.9309], ["Ti", 0.8335, 0.827, 0.6651], ["O", 0.1669, 0.3344, 0.959], ["O", 0.8181, 0.6205, 0.8373], ["O", 0.419, 0.4972, 0.7043], ["O", 0.5963, 0.6991, 0.7469], ["O", 0.2088, 0.5547, 0.6995], ["O", 0.0144, 0.5491, 0.6445], ["O", 0.5258, 0.5176, 0.8418], ["Sc", 0.0162, 0.4135, 0.7195], ["O", 0.128, 0.0967, 0.7569], ["O", 0.2139, 0.8613, 0.6442], ["O", 0.3102, 0.147, 0.6432], ["O", 0.0446, 0.2064, 0.8075], ["O", 0.7972, 0.1246, 0.641], ["O", 0.8318, 0.669, 0.6455], ["Sc", 0.1851, 0.6844, 0.6695], ["O", 0.8091, 0.9696, 0.6884], ["O", 0.3071, 0.0332, 0.7929], ["O", 0.6846, 0.6979, 0.6934], ["O", 0.4615, 0.3081, 0.9063], ["Sc", 0.9978, 0.6699, 0.9389], ["O", 0.6418, 0.9749, 0.7388], ["Ti", 0.6792, 0.8452, 0.7155], ["O", 0.524, 0.8214, 0.9102], ["Sc", 0.3058, 0.298, 0.9359], ["O", 0.7084, 0.1937, 0.7822], ["O", 0.2087, 0.4502, 0.7484], ["O", 0.6428, 0.6043, 0.9038], ["Sc", 0.1152, 0.2612, 0.769], ["O", 0.0047, 0.5085, 0.959], ["Sc", 0.9877, 0.6772, 0.7381], ["Ti", 0.1417, 0.9408, 0.7738], ["O", 0.333, 0.1617, 0.9607], ["O", 0.5007, 0.9959, 0.9592], ["O", 0.8857, 0.2842, 0.6866], ["Sc", 0.4954, 0.674, 0.9358], ["O", 0.4663, 0.1004, 0.8612], ["O", 0.5876, 0.1179, 0.6947], ["O", 0.6587, 0.7882, 0.6432], ["O", 0.4942, 0.487, 0.9593], ["Sc", 0.7776, 0.792, 0.7722], ["Sc", 0.512, 0.2117, 0.7798], ["Sc", 0.4692, 0.4737, 0.8834], ["O", 0.1572, 0.8322, 0.9608], ["Sc", 0.9662, 0.1513, 0.6673], ["O", 0.9367, 0.2243, 0.7496], ["Sc", 0.8026, 0.6099, 0.8811], ["Ti", 0.976, 0.0323, 0.8228], ["O", 0.6711, 0.4118, 0.6998], ["Ti", 0.0306, 0.995, 0.7192], ["O", 0.3374, 0.4856, 0.9109], ["O", 0.3209, 0.8853, 0.6931], ["O", 0.9991, 0.0438, 0.9628], ["O", 0.1409, 0.6618, 0.9078]]}, "structure_after_r2scan": {"lattice_angstrom": [[9.567, 5.524, 0.0], [-9.567, 5.524, 0.0], [0.0, 0.0, 46.392]], "sites_fractional": [["Ga", 0.0042, 0.506, 0.6058], ["Ga", 0.1719, 0.8364, 0.6047], ["Ga", 0.9993, 0.9995, 0.6036], ["Ga", 0.1662, 0.3316, 0.6064], ["Ga", 0.3353, 0.6672, 0.6063], ["Ga", 0.3311, 0.1643, 0.6033], ["Ga", 0.4963, 0.4948, 0.6066], ["Ga", 0.6675, 0.8305, 0.6049], ["Ga", 0.5022, 0.0037, 0.6036], ["Ga", 0.6723, 0.3335, 0.6045], ["Ga", 0.8331, 0.6663, 0.6049], ["Ga", 0.8313, 0.1623, 0.6018], ["N", 0.1713, 0.6696, 0.5911], ["N", 0.3352, 0.0011, 0.5897], ["N", 0.1653, 0.1665, 0.5905], ["N", 0.3318, 0.4985, 0.5918], ["N", 0.502, 0.8351, 0.5919], ["N", 0.5029, 0.3321, 0.5921], ["N", 0.6639, 0.6606, 0.5912], ["N", 0.8316, 0.9958, 0.5896], ["N", 0.6681, 0.1682, 0.5896], ["N", 0.8359, 0.5019, 0.5912], ["N", 0.0023, 0.8327, 0.5916], ["N", 0.0005, 0.3352, 0.5923], ["Ga", 0.1678, 0.6672, 0.5492], ["Ga", 0.3334, 0.9999, 0.5483], ["Ga", 0.1663, 0.167, 0.5487], ["Ga", 0.3331, 0.4999, 0.5496], ["Ga", 0.5001, 0.8333, 0.5494], ["Ga", 0.5009, 0.3339, 0.5494], ["Ga", 0.666, 0.6653, 0.5492], ["Ga", 0.8327, 0.9987, 0.5482], ["Ga", 0.6664, 0.167, 0.5481], ["Ga", 0.834, 0.5006, 0.549], ["Ga", 0.0005, 0.8331, 0.5491], ["Ga", 0.0011, 0.3346, 0.5494], ["N", 0.0, 0.5, 0.535], ["N", 0.1667, 0.8333, 0.535], ["N", 0.0, 0.0, 0.535], ["N", 0.1667, 0.3333, 0.535], ["N", 0.3333, 0.6667, 0.535], ["N", 0.3333, 0.1667, 0.535], ["N", 0.5, 0.5, 0.535], ["N", 0.6667, 0.8333, 0.535], ["N", 0.5, 0.0, 0.535], ["N", 0.6667, 0.3333, 0.535], ["N", 0.8333, 0.6667, 0.535], ["N", 0.8333, 0.1667, 0.535], ["Ga", 0.0, 0.5, 0.4928], ["Ga", 0.1667, 0.8333, 0.4928], ["Ga", 0.0, 0.0, 0.4928], ["Ga", 0.1667, 0.3333, 0.4928], ["Ga", 0.3333, 0.6667, 0.4928], ["Ga", 0.3333, 0.1667, 0.4928], ["Ga", 0.5, 0.5, 0.4928], ["Ga", 0.6667, 0.8333, 0.4928], ["Ga", 0.5, 0.0, 0.4928], ["Ga", 0.6667, 0.3333, 0.4928], ["Ga", 0.8333, 0.6667, 0.4928], ["Ga", 0.8333, 0.1667, 0.4928], ["N", 0.1667, 0.6667, 0.479], ["N", 0.3333, 1.0, 0.479], ["N", 0.1667, 0.1667, 0.479], ["N", 0.3333, 0.5, 0.479], ["N", 0.5, 0.8333, 0.479], ["N", 0.5, 0.3333, 0.479], ["N", 0.6667, 0.6667, 0.479], ["N", 0.8333, 1.0, 0.479], ["N", 0.6667, 0.1667, 0.479], ["N", 0.8333, 0.5, 0.479], ["N", 0.0, 0.8333, 0.479], ["N", 1.0, 0.3333, 0.479], ["Ga", 0.1667, 0.6667, 0.4368], ["Ga", 0.3333, 1.0, 0.4368], ["Ga", 0.1667, 0.1667, 0.4368], ["Ga", 0.3333, 0.5, 0.4368], ["Ga", 0.5, 0.8333, 0.4368], ["Ga", 0.5, 0.3333, 0.4368], ["Ga", 0.6667, 0.6667, 0.4368], ["Ga", 0.8333, 1.0, 0.4368], ["Ga", 0.6667, 0.1667, 0.4368], ["Ga", 0.8333, 0.5, 0.4368], ["Ga", 0.0, 0.8333, 0.4368], ["Ga", 1.0, 0.3333, 0.4368], ["N", 0.0, 0.5, 0.423], ["N", 0.1667, 0.8333, 0.423], ["N", 0.0, 0.0, 0.423], ["N", 0.1667, 0.3333, 0.423], ["N", 0.3333, 0.6667, 0.423], ["N", 0.3333, 0.1667, 0.423], ["N", 0.5, 0.5, 0.423], ["N", 0.6667, 0.8333, 0.423], ["N", 0.5, 0.0, 0.423], ["N", 0.6667, 0.3333, 0.423], ["N", 0.8333, 0.6667, 0.423], ["N", 0.8333, 0.1667, 0.423], ["Ga", 0.0, 0.5, 0.3809], ["Ga", 0.1667, 0.8333, 0.3809], ["Ga", 0.0, 0.0, 0.3809], ["Ga", 0.1667, 0.3333, 0.3809], ["Ga", 0.3333, 0.6667, 0.3809], ["Ga", 0.3333, 0.1667, 0.3809], ["Ga", 0.5, 0.5, 0.3809], ["Ga", 0.6667, 0.8333, 0.3809], ["Ga", 0.5, 0.0, 0.3809], ["Ga", 0.6667, 0.3333, 0.3809], ["Ga", 0.8333, 0.6667, 0.3809], ["Ga", 0.8333, 0.1667, 0.3809], ["N", 0.1667, 0.6667, 0.3671], ["N", 0.3333, 1.0, 0.3671], ["N", 0.1667, 0.1667, 0.3671], ["N", 0.3333, 0.5, 0.3671], ["N", 0.5, 0.8333, 0.3671], ["N", 0.5, 0.3333, 0.3671], ["N", 0.6667, 0.6667, 0.3671], ["N", 0.8333, 1.0, 0.3671], ["N", 0.6667, 0.1667, 0.3671], ["N", 0.8333, 0.5, 0.3671], ["N", 0.0, 0.8333, 0.3671], ["N", 1.0, 0.3333, 0.3671], ["H", 0.3333, 1.0, 0.3451], ["H", 0.1667, 0.1667, 0.3451], ["H", 0.3333, 0.5, 0.3451], ["H", 0.5, 0.8333, 0.3451], ["H", 0.6667, 0.6667, 0.3451], ["H", 0.6667, 0.1667, 0.3451], ["H", 0.8333, 0.5, 0.3451], ["H", 0.0, 0.8333, 0.3451], ["H", 1.0, 0.3333, 0.3451], ["Ga", 0.9998, 0.5011, 0.9999], ["Ga", 0.1636, 0.8325, 0.0014], ["Ga", 0.9993, 0.0044, 0.0005], ["Ga", 0.1666, 0.3336, 0.9995], ["Ga", 0.3323, 0.6659, 0.9986], ["Ga", 0.3332, 0.1681, 0.0009], ["Ga", 0.4974, 0.4989, 0.9999], ["Ga", 0.6653, 0.8341, 0.9991], ["Ga", 0.5025, 0.999, 0.9994], ["Ga", 0.6676, 0.3335, 0.0004], ["Ga", 0.8322, 0.6681, 0.0009], ["Ga", 0.8315, 0.1647, 0.9995], ["N", 0.1666, 0.6665, 0.0136], ["N", 0.3339, 0.9999, 0.0133], ["N", 0.1684, 0.1696, 0.0144], ["N", 0.3323, 0.4998, 0.0136], ["N", 0.4973, 0.8314, 0.0136], ["N", 0.5009, 0.3342, 0.0139], ["N", 0.6644, 0.6665, 0.0134], ["N", 0.8298, 0.9995, 0.0141], ["N", 0.6665, 0.1665, 0.0137], ["N", 0.8348, 0.5016, 0.0143], ["N", 0.9983, 0.8362, 0.0139], ["N", 0.9991, 0.3333, 0.0129], ["Ga", 0.1671, 0.6663, 0.0557], ["Ga", 0.3341, 0.0002, 0.0557], ["Ga", 0.167, 0.1675, 0.0561], ["Ga", 0.3332, 0.5001, 0.0556], ["Ga", 0.4995, 0.8329, 0.0555], ["Ga", 0.5003, 0.3338, 0.0559], ["Ga", 0.6661, 0.6669, 0.0556], ["Ga", 0.8324, 0.9998, 0.0558], ["Ga", 0.6667, 0.1664, 0.0557], ["Ga", 0.8338, 0.5002, 0.056], ["Ga", 0.9996, 0.834, 0.056], ["Ga", 0.9999, 0.3332, 0.0554], ["N", 0.0, 0.5, 0.0698], ["N", 0.1667, 0.8333, 0.0698], ["N", 0.0, 0.0, 0.0698], ["N", 0.1667, 0.3333, 0.0698], ["N", 0.3333, 0.6667, 0.0698], ["N", 0.3333, 0.1667, 0.0698], ["N", 0.5, 0.5, 0.0698], ["N", 0.6667, 0.8333, 0.0698], ["N", 0.5, 0.0, 0.0698], ["N", 0.6667, 0.3333, 0.0698], ["N", 0.8333, 0.6667, 0.0698], ["N", 0.8333, 0.1667, 0.0698], ["Ga", 0.0, 0.5, 0.112], ["Ga", 0.1667, 0.8333, 0.112], ["Ga", 0.0, 0.0, 0.112], ["Ga", 0.1667, 0.3333, 0.112], ["Ga", 0.3333, 0.6667, 0.112], ["Ga", 0.3333, 0.1667, 0.112], ["Ga", 0.5, 0.5, 0.112], ["Ga", 0.6667, 0.8333, 0.112], ["Ga", 0.5, 0.0, 0.112], ["Ga", 0.6667, 0.3333, 0.112], ["Ga", 0.8333, 0.6667, 0.112], ["Ga", 0.8333, 0.1667, 0.112], ["N", 0.1667, 0.6667, 0.1258], ["N", 0.3333, 1.0, 0.1258], ["N", 0.1667, 0.1667, 0.1258], ["N", 0.3333, 0.5, 0.1258], ["N", 0.5, 0.8333, 0.1258], ["N", 0.5, 0.3333, 0.1258], ["N", 0.6667, 0.6667, 0.1258], ["N", 0.8333, 1.0, 0.1258], ["N", 0.6667, 0.1667, 0.1258], ["N", 0.8333, 0.5, 0.1258], ["N", 0.0, 0.8333, 0.1258], ["N", 1.0, 0.3333, 0.1258], ["Ga", 0.1667, 0.6667, 0.1679], ["Ga", 0.3333, 1.0, 0.1679], ["Ga", 0.1667, 0.1667, 0.1679], ["Ga", 0.3333, 0.5, 0.1679], ["Ga", 0.5, 0.8333, 0.1679], ["Ga", 0.5, 0.3333, 0.1679], ["Ga", 0.6667, 0.6667, 0.1679], ["Ga", 0.8333, 1.0, 0.1679], ["Ga", 0.6667, 0.1667, 0.1679], ["Ga", 0.8333, 0.5, 0.1679], ["Ga", 0.0, 0.8333, 0.1679], ["Ga", 1.0, 0.3333, 0.1679], ["N", 0.0, 0.5, 0.1817], ["N", 0.1667, 0.8333, 0.1817], ["N", 0.0, 0.0, 0.1817], ["N", 0.1667, 0.3333, 0.1817], ["N", 0.3333, 0.6667, 0.1817], ["N", 0.3333, 0.1667, 0.1817], ["N", 0.5, 0.5, 0.1817], ["N", 0.6667, 0.8333, 0.1817], ["N", 0.5, 0.0, 0.1817], ["N", 0.6667, 0.3333, 0.1817], ["N", 0.8333, 0.6667, 0.1817], ["N", 0.8333, 0.1667, 0.1817], ["Ga", 0.0, 0.5, 0.2239], ["Ga", 0.1667, 0.8333, 0.2239], ["Ga", 0.0, 0.0, 0.2239], ["Ga", 0.1667, 0.3333, 0.2239], ["Ga", 0.3333, 0.6667, 0.2239], ["Ga", 0.3333, 0.1667, 0.2239], ["Ga", 0.5, 0.5, 0.2239], ["Ga", 0.6667, 0.8333, 0.2239], ["Ga", 0.5, 0.0, 0.2239], ["Ga", 0.6667, 0.3333, 0.2239], ["Ga", 0.8333, 0.6667, 0.2239], ["Ga", 0.8333, 0.1667, 0.2239], ["N", 0.1667, 0.6667, 0.2377], ["N", 0.3333, 1.0, 0.2377], ["N", 0.1667, 0.1667, 0.2377], ["N", 0.3333, 0.5, 0.2377], ["N", 0.5, 0.8333, 0.2377], ["N", 0.5, 0.3333, 0.2377], ["N", 0.6667, 0.6667, 0.2377], ["N", 0.8333, 1.0, 0.2377], ["N", 0.6667, 0.1667, 0.2377], ["N", 0.8333, 0.5, 0.2377], ["N", 0.0, 0.8333, 0.2377], ["N", 1.0, 0.3333, 0.2377], ["H", 0.3333, 1.0, 0.2597], ["H", 0.1667, 0.1667, 0.2597], ["H", 0.3333, 0.5, 0.2597], ["H", 0.5, 0.8333, 0.2597], ["H", 0.6667, 0.6667, 0.2597], ["H", 0.6667, 0.1667, 0.2597], ["H", 0.8333, 0.5, 0.2597], ["H", 0.0, 0.8333, 0.2597], ["H", 1.0, 0.3333, 0.2597], ["O", 0.0937, 0.7544, 0.7779], ["Ti", 0.7223, 0.1983, 0.6654], ["Ti", 0.6286, 0.4441, 0.8294], ["Ti", 0.5367, 0.239, 0.7148], ["Sc", 0.8513, 0.522, 0.6694], ["O", 0.342, 0.6699, 0.6462], ["O", 0.1296, 0.9, 0.7341], ["O", 0.8292, 0.5102, 0.9142], ["O", 0.1416, 0.069, 0.8472], ["O", 0.4593, 0.4695, 0.6462], ["O", 0.1511, 0.2971, 0.6459], ["Sc", 0.5006, 0.6507, 0.6676], ["O", 0.6847, 0.3502, 0.961], ["O", 0.991, 0.8907, 0.7992], ["Ti", 0.4585, 0.9224, 0.7234], ["Sc", 0.831, 0.3331, 0.9347], ["Sc", 0.0126, 0.7031, 0.8181], ["O", 0.4774, 0.0847, 0.7429], ["O", 0.3836, 0.1774, 0.6927], ["Ti", 0.1613, 0.8099, 0.8857], ["O", 0.0057, 0.5953, 0.6994], ["O", 0.6468, 0.8334, 0.96], ["O", 0.7205, 0.3399, 0.6445], ["O", 0.1746, 0.8259, 0.8456], ["O", 0.8831, 0.9948, 0.8525], ["Sc", 0.3099, 0.2968, 0.6698], ["O", 0.4785, 0.2649, 0.8193], ["O", 0.3246, 0.6429, 0.959], ["O", 0.1354, 0.1687, 0.9118], ["O", 0.9419, 0.479, 0.7509], ["O", 0.9982, 0.3322, 0.9182], ["Ti", 0.8511, 0.4027, 0.7851], ["O", 0.9861, 0.7971, 0.894], ["Sc", 0.3296, 0.9931, 0.9447], ["O", 0.6688, 0.3955, 0.8652], ["O", 0.9786, 0.8573, 0.6919], ["O", 0.2748, 0.9672, 0.9033], ["O", 0.5225, 0.3397, 0.7464], ["O", 0.5124, 0.0516, 0.6428], ["O", 0.3597, 0.7669, 0.7434], ["Sc", 0.6666, 0.4993, 0.9407], ["O", 0.8595, 0.0269, 0.9125], ["Ti", 0.3593, 0.0221, 0.6635], ["Sc", 0.1695, 0.5047, 0.9314], ["Sc", 0.3142, 0.0644, 0.8363], ["O", 0.8717, 0.9303, 0.7396], ["O", 0.8161, 0.6556, 0.7493], ["O", 0.8276, 0.1689, 0.9591], ["Ti", 0.7853, 0.0902, 0.7659], ["O", 0.7031, 0.4288, 0.7918], ["O", 0.8308, 0.6583, 0.961], ["Ti", 0.3489, 0.5989, 0.7268], ["Ti", 0.9876, 0.1609, 0.9369], ["O", 0.1171, 0.1645, 0.697], ["O", 0.9639, 0.988, 0.6428], ["Sc", 0.9998, 0.008, 0.8866], ["O", 0.513, 0.794, 0.7004], ["O", 0.9661, 0.5006, 0.8123], ["O", 0.8049, 0.9797, 0.7916], ["O", 0.6637, 0.1818, 0.9105], ["Sc", 0.627, 0.5439, 0.7267], ["Ti", 0.5646, 0.2329, 0.8877], ["Sc", 0.656, 0.9864, 0.9313], ["Ti", 0.8418, 0.83, 0.6653], ["O", 0.1685, 0.3368, 0.9591], ["O", 0.8218, 0.6279, 0.8372], ["O", 0.4311, 0.508, 0.7054], ["O", 0.6115, 0.7082, 0.7478], ["O", 0.2166, 0.5606, 0.6999], ["O", 0.0197, 0.5507, 0.6445], ["O", 0.526, 0.5164, 0.8413], ["Sc", 0.0245, 0.4188, 0.7193], ["O", 0.1384, 0.102, 0.7567], ["O", 0.2171, 0.8625, 0.6441], ["O", 0.3128, 0.1489, 0.6429], ["O", 0.0642, 0.2186, 0.8074], ["O", 0.8034, 0.128, 0.6412], ["O", 0.8372, 0.6714, 0.6456], ["Sc", 0.1905, 0.687, 0.6693], ["O", 0.8191, 0.9751, 0.6886], ["O", 0.3179, 0.0376, 0.7927], ["O", 0.6952, 0.7038, 0.6938], ["O", 0.4662, 0.3148, 0.9062], ["Sc", 0.9967, 0.6727, 0.9391], ["O", 0.6541, 0.9814, 0.7389], ["Ti", 0.6918, 0.8521, 0.7159], ["O", 0.5254, 0.8261, 0.9105], ["Sc", 0.3073, 0.3014, 0.9359], ["O", 0.7199, 0.2017, 0.7825], ["O", 0.2193, 0.458, 0.7488], ["O", 0.6416, 0.6065, 0.9036], ["Sc", 0.1275, 0.2683, 0.7684], ["O", 0.0048, 0.5117, 0.9591], ["Sc", 0.9985, 0.6835, 0.7379], ["Ti", 0.1534, 0.9466, 0.7734], ["O", 0.3312, 0.1626, 0.9607], ["O", 0.4992, 0.9981, 0.9594], ["O", 0.892, 0.2897, 0.6864], ["Sc", 0.4973, 0.6777, 0.9356], ["O", 0.4675, 0.102, 0.863], ["O", 0.5971, 0.1223, 0.6951], ["O", 0.6657, 0.793, 0.6437], ["O", 0.4945, 0.4895, 0.9593], ["Sc", 0.7911, 0.7988, 0.7724], ["Sc", 0.5233, 0.2164, 0.7797], ["Sc", 0.4684, 0.477, 0.8829], ["O", 0.1568, 0.8331, 0.9612], ["Sc", 0.9726, 0.1547, 0.6672], ["O", 0.9481, 0.2309, 0.7491], ["Sc", 0.802, 0.6128, 0.8809], ["Ti", 0.9915, 0.0438, 0.8225], ["O", 0.6803, 0.4172, 0.7002], ["Ti", 0.0427, 0.0005, 0.719], ["O", 0.3383, 0.4891, 0.9109], ["O", 0.3293, 0.8899, 0.6929], ["O", 0.9994, 0.0464, 0.963], ["O", 0.1382, 0.6637, 0.9077]]}, "definitions": "The barrier for holes is the channel's valence edge less the insulator's, and that for electrons is the insulator's conduction edge less the channel's. By our own rule, the glass's valence edge passes over one filled level for every 20 anions, which in oxides usually puts it 0.2 to 0.7 eV under the highest, and with nitrogen can put it further. Its conduction edge passes over up to as many empty levels that are spread over fewer than ten atoms.", "run_times": ["r²SCAN and HSE06 on the channel's crystal (4 atoms): 11 s on 16 vCPUs (Intel Xeon).", "melt, quench and vibrations of the glass with PET-MAD, 6 runs (108 atoms): 1,281 to 2,616 s each on 4 vCPUs (AMD EPYC, Intel Xeon).", "r²SCAN relaxation of the glass in the DFT code, 6 runs (108 atoms): 129 to 663 s each on 16 vCPUs (AMD EPYC, Intel Xeon).", "levels of the glass in the DFT code, once with HSE06 and twice with dielectric-dependent PBE0, 6 runs (108 atoms): 391 to 522 s each on 16 vCPUs (AMD EPYC, Intel Xeon).", "melt and quench of the insulator on the channel with PET-MAD, 10 runs (285 atoms): 726 to 2,627 s each on 16 vCPUs (AMD EPYC, Intel Xeon).", "r²SCAN relaxation of the stack in the DFT code, 10 runs (375 atoms): 384 to 716 s each on 16 vCPUs (AMD EPYC, Intel Xeon)."]}